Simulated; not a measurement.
{"formula": "Bi", "space_group": "R-3m", "property": "sound speeds, the Debye temperature, and rough estimates of the thermal conductivity", "method": {"name": "Christoffel's equation for sound, starting from the crystal as relaxed in AM05", "program": "VASP 6.6.1", "in_general": "The elastic constants, from strained cells in the ground state's own method, give the speeds and the Debye temperature. Cahill's model gives the conductivity of a glass, and Slack's formula a rough one for the crystal, with no scattering calculated and the anharmonicity guessed from Poisson's ratio. In our test on 51 measured crystals, with r²SCAN's elastic constants, Slack's was typically off by a factor of 2.6, either way. The ground state's own program gives the stresses. Our own scripts fit the elastic constants to them, and apply the published formulas."}, "structure": {"cell": {"a": 4.538, "c": 11.681}, "sites": [["Bi", "6c", 0, 0, 0.2356]], "relaxed_in": "AM05", "starting_structure": "a measured one from the Crystallography Open Database"}, "values": {"longitudinal_sound_speed_of_a_polycrystal_in_km/s": null, "shear_sound_speed_of_a_polycrystal_in_km/s": null, "Debye_mean_of_the_sound_speeds_in_km/s": null, "highest_sound_speed_in_any_direction_in_km/s": null, "lowest_sound_speed_in_any_direction_in_km/s": null, "acoustic_impedance_of_a_polycrystal_in_MRayl": null, "Debye_temperature_from_the_elastic_constants_in_K": null, "least_lattice_thermal_conductivity_at_300_K_by_Cahill's_model_in_W/(m_K)": null, "lattice_thermal_conductivity_at_300_K_by_Slack's_formula_in_W/(m_K)": null}, "notes_on_the_results": {"notes": ["Sound, from the elastic constants by VASP's AM05: not settled. The energy jumps in a strained cell, as it does where the electrons end in another state, so the stresses give no reliable elastic constants."]}, "run_times": {"this_calculation": ["The learned potential PET-OMat, finite-difference Hessian to precondition DFT's relaxation, 4 runs (2 atoms): 6 to 7 s each on 4 vCPUs (AMD EPYC), summing to 26 s.", "VASP, AM05 relaxation in a fixed cell for the elastic constants, 4 runs (2 atoms, 18×18×18 k-mesh): from 2.9 min (2 steps) to 7.7 min (4 steps) on 16 vCPUs, summing to 19 min.", "Together these used 5.1 vCPU-hours."]}}